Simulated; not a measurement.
{"what": "The passage of one Pb atom through monolayer h-BN with a four-atom hole (one N and its three neighbours) whose 6 rim atoms each carry one H.", "series": ["Metals through monolayer h-BN with a four-atom hole (one N and its three neighbours) whose 6 rim atoms each carry one H (the metal changes)", "Pb through openings in monolayer h-BN (the opening changes)"], "method": "Plane-wave PAW DFT in our DFT code, with a smooth cutoff about 510 eV, Gaussian smearing of 0.01 eV, a dipole correction and a search for lower electronic states at each minimum and top. Structures, and every value that names no other method, are from r²SCAN+rVV10 on Γ alone, at its own lattice constant. The values of HSE06+rVV10, rev-vdW-DF2, RPBE are single points at those structures, and not their own minima or saddles. HSE06's rVV10 has our DFT code's own fitted damping. RPBE has no dispersion. The periodic cell is neutral, with one guest, and the sheet free-standing, with no substrate, metal film or field. Energies are static, with no zero-point or thermal terms, and with collinear spin and no spin–orbit coupling.", "search": "The learned potential PET-MAD-S 1.6 proposed the structures: it dropped the atom on up to ten spots of each face (or of one, where they're alike) and put it at 16 random places in the sheet, all within 3.1 Å of the defect's middle, and relaxed 3 ways through, of which 1 had its minima relaxed in DFT. The minima and tops given here were then relaxed in r²SCAN+rVV10, with every atom free and the cell fixed, the tops by a climbing elastic band. The atom was also dropped into the widest channel in r²SCAN+rVV10 itself. The path is the lowest over all those hops, which may be joined through copies by symmetry. Hops that looked far lower than the highest weren't climbed. No path was tried on which the atom stays behind in place of one of the sheet's, so a lower route may exist.", "lab_check": "The barriers are unchecked, as we found no measured one for a metal's passage through a known opening. Against related measurements, mostly on supported sheets or bulk crystals, r²SCAN+rVV10 missed two of our marks. Taking a top under the free atom's energy plus 0.3 eV as passable, it gave 4 of 5 reported outcomes (3 of them inferred with DFT's help), but not the only one that was blocked, Au at bilayer silica. For K on graphene it gave a binding 46% (0.46 eV) stronger, and a height just over 7% lower, than those on graphite, against marks of 25% and 7%. It met our marks on 6 bond lengths in graphene's holes (1.2% off on average; 4 are EXAFS fits of N-doped carbon powders) and on adatoms' sites and magnetism (5 of 6 right, but not Co's site).", "known_errors": "The search can miss a lower path or minimum. A second one, with other random starts and twice the effort, moved 5 of 58 random cases' barriers by over 0.1 eV: one down by 0.4 eV (53%), and four up by 8 to 14%. Another learned potential led DFT to a barrier over 0.1 eV lower in 2 of 27 (by 4 to 5%), and to such a deeper minimum in 1 of 28 (by 7% of its binding). Cells about twice as large moved 10 barriers by 0.05 eV on average (1.5% of their mean, but 45% of the smallest), and their binding energies by up to 7%, though the cases that depend most on the k-mesh weren't among them. In 4 cases VASP, on the same structures, differed by up to 0.02 eV in the barrier (at most 8%) and up to 0.13 eV in the binding energy (29% of that one).", "definitions": "A minimum counts if the guest has pulled none of the sheet's atoms from its place and lies within 3.9 Å of the defect's axis, or else only where no other was found. A landing is the lowest such one that an atom dropped from that side relaxed into, which can lie within the sheet, or at which the proposed paths stopped at over 0.5 Å from the middle on that side, if the way from there has the same top. A barrier is the path's top over that landing, so it leaves out the energy to get away again afterwards. The binding energy is the free atom's and the empty sheet's, less that of the deepest minimum that counts, which needn't lie on the path. A height is over the sheet's middle plane, as that lies about the atom. The solid metal is fcc Pb.", "empty_sheet": {"cell": "B33N35H6", "unstrained_lattice_constant_A": 2.499, "faces_are_alike": true, "widest_straight_channel_radius_to_the_nuclei_A": 1.78, "buckling_A": 1.79, "cell_moment_muB": {"r²SCAN+rVV10": 0.0, "HSE06+rVV10": 0.0, "rev-vdW-DF2": 0.0, "RPBE": 0.0}, "highest_filled_and_lowest_empty_level_from_the_upper_vacuum_eV": {"r²SCAN+rVV10": [-5.99, -0.99], "HSE06+rVV10": [-6.55, -1.15]}, "about": "This is the lowest form that was found from starts near the plain cut. One whose atoms have hopped to other sites could be lower.", "largest_move_as_the_opening_relaxed_A": 1.51}, "free_atom_moment_muB": {"r²SCAN+rVV10": 2.0, "HSE06+rVV10": 2.0, "rev-vdW-DF2": 2.0, "RPBE": 2.0}, "outcome": "In r²SCAN+rVV10 the cell's moment is 2 μB at the upper landing and 0 at the top, so the barrier assumes that the spin changes freely on the way.", "energies": {"barrier_from_above_eV": {"r²SCAN+rVV10": 1.97, "HSE06+rVV10": 1.94, "rev-vdW-DF2": 1.79, "RPBE": 2.19}, "binding_energy_eV": {"r²SCAN+rVV10": 0.67, "HSE06+rVV10": 0.62, "rev-vdW-DF2": 0.62, "RPBE": 0.18}, "top_over_the_free_atom_eV": {"r²SCAN+rVV10": 1.3, "HSE06+rVV10": 1.31, "rev-vdW-DF2": 1.17, "RPBE": 2.01}, "deepest_minimum_over_the_solid_metal_eV": {"r²SCAN+rVV10": 2.43}, "top_over_the_solid_metal_eV": {"r²SCAN+rVV10": 4.4}, "deepest_minimum_over_an_adatom_on_the_perfect_sheet_eV": {"r²SCAN+rVV10": -0.14, "HSE06+rVV10": -0.12, "rev-vdW-DF2": -0.14, "RPBE": -0.16}, "top_over_an_adatom_on_the_perfect_sheet_eV": {"r²SCAN+rVV10": 1.83, "HSE06+rVV10": 1.82, "rev-vdW-DF2": 1.66, "RPBE": 2.02}}, "agreement": {"barrier_from_above": "The 4 functionals span 0.40 eV (20% of r²SCAN+rVV10's value), and agree on the sign.", "binding_energy": "The 4 functionals span 0.49 eV (73% of r²SCAN+rVV10's value), and agree on the sign.", "top_over_the_free_atom": "The 4 functionals span 0.84 eV (65% of r²SCAN+rVV10's value), and agree on the sign."}, "rates": {"about": "log₁₀ of the passages a second of an atom at the upper landing, by Arrhenius's law with an assumed, and not calculated, attempt frequency of 10¹³ per second. It leaves out getting away on the far side, and the atom's leaving by easier ways.", "at_100_C": {"r²SCAN+rVV10": -13.6, "HSE06+rVV10": -13.2, "rev-vdW-DF2": -11.2, "RPBE": -16.6, "spread_in_decades": 5.4}, "at_400_C": {"r²SCAN+rVV10": -1.7, "HSE06+rVV10": -1.5, "rev-vdW-DF2": -0.4, "RPBE": -3.4, "spread_in_decades": 3.0}}, "landing_from_above": {"height_A": 2.82, "nearest_neighbours_A": {"N": [2.69]}, "guest_hirshfeld_moment_muB": 1.7, "guest_bader_charge_e": 0.01, "largest_move_of_a_sheet_atom_A": 0.25, "cell_moment_muB": {"r²SCAN+rVV10": 2.0, "HSE06+rVV10": 2.0, "rev-vdW-DF2": 2.0, "RPBE": 2.0}, "highest_filled_and_lowest_empty_level_from_the_upper_vacuum_eV": {"r²SCAN+rVV10": [-4.01, -2.46], "HSE06+rVV10": [-4.22, -2.28]}}, "top_of_the_path": {"height_A": 0.04, "nearest_neighbours_A": {"H": [2.25, 2.31, 2.39], "N": [2.58, 2.65], "B": [2.92]}, "guest_hirshfeld_moment_muB": 0.0, "guest_bader_charge_e": 0.05, "largest_move_of_a_sheet_atom_A": 0.93, "cell_moment_muB": {"r²SCAN+rVV10": 0.0, "HSE06+rVV10": 0.0, "rev-vdW-DF2": 0.0, "RPBE": 0.0}, "highest_filled_and_lowest_empty_level_from_the_upper_vacuum_eV": {"r²SCAN+rVV10": [-3.08, -1.32], "HSE06+rVV10": [-3.37, -1.21]}, "energy_of_bending_the_sheet_alone_eV": 1.01}, "path": {"about": "From above to below, in r²SCAN+rVV10. Energies count from the landing from above, and the images' include the smearing's entropy.", "steps": [{"minimum_eV": 0.0, "height_A": 2.82, "nearest_neighbours_A": {"N": [2.69]}}, {"hop": "climbed", "top_eV": 1.97, "images_height_A": [2.82, 2.79, 2.53, 1.24, 0.04, 0.05, -1.2, -2.56, -2.82], "images_eV": [0.0, 0.18, 0.44, 1.61, 1.97, 1.96, 1.62, 0.35, 0.0], "images_cell_moment_muB": [2.0, 2.0, 2.0, 0.0, 0.0, 0.0, 0.0, 2.0, 2.0]}, {"minimum_eV": 0.0, "height_A": -2.82, "nearest_neighbours_A": {"N": [2.69]}}], "crosses_this_far_from_the_axis_A": 0.4}, "structures": {"about": "Cartesian positions in Å, from r²SCAN+rVV10, of the guest and of 24 of the sheet's atoms about its way.", "cell": [[14.996, 0.0, 0.0], [-7.498, 12.987, 0.0], [0.0, 0.0, 14.0]], "empty": ["B -2.49 2.89 -0.25", "N -1.26 2.27 -0.64", "B 1.25 -3.62 0.19", "N 1.32 -2.20 0.01", "N 2.57 -0.04 -0.01", "B 0.00 2.96 -0.64", "N 1.26 2.33 -0.90", "N 0.00 4.36 -0.31", "B 2.54 -1.47 0.00", "B 3.76 0.72 -0.18", "B 2.51 2.92 -0.52", "N -3.78 -2.18 0.30", "B -3.75 0.71 0.24", "N -2.59 -0.04 0.63", "N -3.72 2.15 -0.01", "B -1.27 -3.64 0.52", "B -2.57 -1.48 0.64", "N -1.39 -2.25 0.89", "H -0.58 -1.79 1.28", "H -1.76 0.47 0.88", "H -1.28 1.29 -0.89", "H 1.27 1.40 -1.28", "H 1.71 0.46 0.17", "H 0.46 -1.71 -0.17"], "landing_from_above": ["Pb 2.05 0.28 2.62", "B -2.49 2.89 -0.23", "N -1.26 2.27 -0.65", "B 1.25 -3.63 0.12", "N 1.32 -2.21 -0.12", "N 2.55 -0.04 0.00", "B -0.01 2.97 -0.65", "N 1.25 2.34 -0.96", "N 0.00 4.36 -0.30", "B 2.53 -1.48 -0.04", "B 3.77 0.73 -0.19", "B 2.51 2.93 -0.55", "N -3.77 -2.18 0.32", "B -3.75 0.71 0.26", "N -2.59 -0.04 0.65", "N -3.72 2.15 0.02", "B -1.27 -3.63 0.49", "B -2.56 -1.48 0.64", "N -1.37 -2.25 0.87", "H -0.56 -1.79 1.27", "H -1.75 0.46 0.91", "H -1.28 1.29 -0.88", "H 1.25 1.46 -1.44", "H 1.68 0.46 -0.08", "H 0.45 -1.72 -0.25"], "top_of_the_path": ["Pb -0.38 0.11 0.06", "B -2.50 2.92 -0.22", "N -1.33 2.40 -0.89", "B 1.27 -3.62 0.19", "N 1.34 -2.25 -0.19", "N 2.62 -0.08 -0.47", "B -0.02 3.04 -0.81", "N 1.23 2.41 -1.16", "N 0.01 4.37 -0.28", "B 2.56 -1.50 -0.27", "B 3.81 0.70 -0.50", "B 2.52 2.94 -0.70", "N -3.78 -2.20 0.43", "B -3.78 0.71 0.42", "N -2.74 -0.06 1.09", "N -3.69 2.13 0.11", "B -1.28 -3.64 0.65", "B -2.63 -1.52 0.95", "N -1.43 -2.30 1.18", "H -0.64 -1.88 1.66", "H -2.12 0.43 1.74", "H -1.45 1.58 -1.49", "H 1.22 1.56 -1.70", "H 1.82 0.48 -0.24", "H 0.52 -1.88 -0.68"]}, "run_times": ["relaxation with r²SCAN+rVV10 in our DFT code (2 atoms): 4 s on 8 vCPUs (AMD EPYC).", "starting structures, relaxed by the learned potential PET-MAD-S 1.6 (74 atoms): 88 s on 4 vCPUs (AMD EPYC).", "r²SCAN+rVV10 relaxations in our DFT code, with searches for lower electronic states, 17 runs (74 to 75 atoms): 35 to 906 s each on 16 vCPUs (AMD EPYC, Intel Xeon).", "a search for resting places and paths, by the learned potential PET-MAD-S 1.6 (75 atoms): 463 s on 8 vCPUs (Intel Xeon).", "r²SCAN+rVV10 climbing elastic band in our DFT code, with a search for lower electronic states at its top (75 atoms): 865 s on 16 vCPUs (AMD EPYC).", "single points in our DFT code, with searches for lower electronic states, by r²SCAN+rVV10, rev-vdW-DF2, RPBE, 4 runs (1 to 75 atoms): 43 to 283 s each on 16 vCPUs (AMD EPYC, Intel Xeon).", "HSE06+rVV10 single point in our DFT code, started from r²SCAN+rVV10's, with searches for lower electronic states, 2 runs (75 atoms): 24 to 26 s each on one H100.", "single points in our DFT code, with searches for lower electronic states, by r²SCAN+rVV10 (74 atoms): 34 s on 16 vCPUs (Intel Xeon).", "HSE06+rVV10 single point in our DFT code, started from r²SCAN+rVV10's, with searches for lower electronic states, 2 runs (1 to 74 atoms): 24 to 31 s each on one H200.", "r²SCAN+rVV10 relaxation of the solid metal in our DFT code (1 atoms): 18 s on 8 vCPUs (AMD EPYC)."]}